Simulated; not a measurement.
{"property": "capture of carriers at a defect's level", "host": "monoclinic HfO₂", "formula": "HfO2", "space_group": "P2_1/c", "defect": "Al on a site of Hf next to Nb on a site of Hf", "symbol": "Al_Hf–Nb_Hf", "level": "(-1/-2)", "series": ["Capture at the levels of Al_Hf–Nb_Hf in monoclinic HfO₂", "Capture at the (-1/-2) level of Al_Hf in monoclinic HfO₂, alone and with a neighbouring defect", "Capture at the (-1/-2) level of Nb_Hf in monoclinic HfO₂, alone and with a neighbouring defect"], "method": "Every value is calculated by DFT, and not measured, in our plane-wave PAW DFT code. Each is under its method's name: the screened hybrid HSE06; DD-r²SCAN, which is r²SCAN with a share of 1/ε∞ = 0.22 of unscreened exact exchange; the middle-range hybrid HISS; or plain r²SCAN, whose gap is too narrow. The cell has 144 sites, on r²SCAN's lattice, with one mean-value k-point and smooth cutoffs centred on 510 eV (HSE06 and HISS) and 540 eV (DD-r²SCAN and r²SCAN). Each charge's start came from a search of many sites, shapes and spins in r²SCAN and HSE06, on an earlier build. HSE06 relaxed those starts. To find two states that a downhill path joins, one charge's structure is then given the other charge and relaxed. Each method relaxed both states at those spins, and followed each along the line through the minima, with closed shells kept unpolarised. Lower electronic states were searched for at both minima's structures, and not at the other points. The points take a looser SCF tolerance than the default, which moved a test's energy by under 0.2 meV. Where the carrier leaves its orbital on the defect, the difference of the two curves is extended as a straight line. Levels have Kumagai and Oba's correction (Phys. Rev. B 89, 195205), and count from that method's own band edges. The ions beyond the cell are added, as a second vibration that a point charge displaces, to the relaxation energies, Huang–Rhys factors, light, barriers and cross-sections. Cross-sections follow Alkauskas, Yan and Van de Walle (Phys. Rev. B 90, 075202), on each method's anharmonic curves. All take HSE06's electron–phonon coupling with the bands within 26 meV of the edge, uncorrected for the cell's charge, and a point charge's Sommerfeld factor at HSE06's harmonic mean mass. That analysis is by our own code. There is no spin–orbit coupling, dispersion term, vibrational entropy or narrowing of the gap by vibrations.", "lab_check": {"result": "This kind missed most of the marks that were set before it was compared with measurements. Only its levels passed. The figures are HSE06's, mostly for Si, Ge and GaN, and no gate oxide or silicon nitride was checked.", "levels": "Passed in HSE06 and DD-r²SCAN, and missed in the other two. 55 of 57 were found, and missed by 0.13 eV on average (10% of the gap), and by up to 0.67. DD-r²SCAN's missed by 0.13, HISS's by 0.18 and r²SCAN's by 0.28. Differences within a host missed by 0.14 eV, which is 90% of their mean size, though those over 0.2 eV had the right sign in 93% of pairs. The only three in oxides (Ga₂O₃ and ZnO) were all about 0.4 eV too shallow (34 to 71% of their depth). HSE06's gaps of GaN and AlN are 8% too narrow, and the other hybrids' 5 to 16% too wide. Oxides' gaps may be further off.", "relaxation_energies": "Missed. 20 were too large by 0.17 eV on average (53% of the measured mean), as an offset and not a factor, and the other hybrids' were larger still. In GaN about 0.07 eV of that comes from how the measured ones are defined. Changes within a host were good to 28%, and those over 0.1 eV had the right sign in 96% of pairs. Ten phonon energies were 37% too low, largely as they leave out the ions beyond the cell.", "light": "Missed. All 16 energies were too low, by 0.45 eV on average (17%; DD-r²SCAN's missed by 12% and HISS's by 11%) and by up to 1.3 in ZnO, though changes over 0.2 eV within a host all had the right sign. Ten widths in GaN were within 11% on average, but their order was unreliable.", "cross_sections": "Missed badly. 30 of 44 got a value. The 16 that release under three times their relaxation energy were off by a median factor of 10, and by up to 10⁵. The other 14 were off by a median factor of about 6,000, and by up to 10¹⁰ or more, nearly all too low, as were all 7 at attractive centres.", "barriers": "Missed. The cross-sections' own had a value for only 11, which missed by 0.02 eV on average, or as much as their size. Of the 16 classical barriers on the curves, 8 were under 0.1 eV, and the rest were 0.12 to 2.3 eV. So a high barrier or a small cross-section here doesn't show that the real capture is slow."}, "known_error": "A random sample, of 69 levels of 25 defects, was repeated in HSE06 in a cell about twice as large, at one k-point. In gaps over 2 eV the levels moved by 0.3% of the gap on average, the relaxation energies by 1.5% of their mean and the barriers by 5% of theirs. In narrower gaps those were 1.3%, 7% and 27%, the last mostly in a few cases. Cross-sections typically moved under twofold, but at worst by over 10⁵ (in Ge). By the later, fuller set of those repeats, about one in nine distances between the minima, and one in seven Huang–Rhys factors, moved by 10% or more. Searching 26 crossings in all coordinates changed their barriers by about 20% of their mean, and lowered 5 by over 0.1 eV. In a small cell, VASP's HSE06 repeated 172 sums of the two relaxation energies to 0.3% of their mean in the wider gaps, and to 0.5% in the narrower. In one more it ended in another electronic state, and was 55% higher. A barrier that rests on an extended curve is rough. Searching 61 defects again, with three times the random moves, found a lower state at 7 of their 183 stable charges (4%).", "definitions": "Q is the mass-weighted distance along the straight line from the higher charge's minimum (x = 0) to the lower's (x = 1). A charge's relaxation energy is its energy at the other's structure above its own minimum. Its phonon energy is from the cell's curvature along Q about that minimum, and its Huang–Rhys factor counts the phonons in its relaxation. A barrier on the curves is the least classical energy at which the two states meet, with the carrier at its band's edge. Tunnelling or a crossing off the line can make a real activation energy far lower, and a repulsive centre's field adds to it. Marcus's is (released − λ)²/4λ, for the mean relaxation energy λ, where the two are within twofold. A capture is inverted if it releases more than the final charge's relaxation energy. Light's energies are vertical ones, between the level and that band's edge. They're given where they lie in the gap and both charges keep the carrier on the defect, and don't show that it glows. A width is at half height, for a Gaussian. It takes one vibration along the line for all those in the cell, and so is narrower than they would give wherever soft and stiff ones both take part. A cross-section is for direct capture by many phonons alone, into one final structure, and is the coefficient over √(3kT/m), with the density-of-states mass. It leaves out capture through excited or hydrogen-like states, other vibrations, Auger capture and light, so a real one can be far larger. The carrier is taken to be in its band, though many oxides trap holes by themselves. A host's atom between the sites, with an empty site beside it, has sometimes just swung aside by about 1 Å, with its bonds whole. A small v is a vacancy.", "notes_with_values_in_HSE06_unless_they_name_another_method": ["In this host HSE06 traps a hole with no defect, about 0.11 eV from its band's edge. So a defect binds one only by as much as its level is deeper than that.", "Some of these results are doubtful; see the notes after them."], "band_gap_eV": {"HSE06": 5.72, "DD-r²SCAN": 6.58, "HISS": 6.58, "r²SCAN": 4.59}, "level_above_valence_band_eV": {"HSE06": 4.65, "DD-r²SCAN": 5.0, "HISS": 5.17, "r²SCAN": 3.88}, "distance_between_the_minima_u½Å": {"HSE06": 1.46, "DD-r²SCAN": 1.51, "HISS": 1.57, "r²SCAN": 1.35}, "longest_move_of_an_atom_Å": {"HSE06": 0.1, "DD-r²SCAN": 0.1, "HISS": 0.1, "r²SCAN": 0.09}, "part_of_each_relaxation_energy_from_ions_beyond_the_cell_eV": 0.28, "states": [{"charge": -1, "net_spin_μB": 1, "structure_in_HSE06": "One Al lies on a 7-fold site of Hf, with 6 O at 1.85 to 2.13 Å. One Nb lies on a 7-fold site of Hf, with 7 O at 2.04 to 2.23 Å. Those two atoms are 3.36 Å apart.", "relaxation_energy_eV": {"HSE06": 0.9, "DD-r²SCAN": 0.95, "HISS": 0.99, "r²SCAN": 0.82}, "phonon_energy_meV": {"HSE06": 50, "DD-r²SCAN": 50, "HISS": 50, "r²SCAN": 50}, "Huang_Rhys_factor": {"HSE06": 16.0, "DD-r²SCAN": 17.0, "HISS": 18.0, "r²SCAN": 14.0}}, {"charge": -2, "net_spin_μB": 2, "structure_in_HSE06": "One Al lies 0.30 Å from a 7-fold site of Hf, with 6 O at 1.86 to 2.23 Å. One Nb lies on a 7-fold site of Hf, with 7 O at 2.12 to 2.28 Å. Those two atoms are 3.31 Å apart.", "relaxation_energy_eV": {"HSE06": 0.87, "DD-r²SCAN": 0.92, "HISS": 0.98, "r²SCAN": 0.76}, "phonon_energy_meV": {"HSE06": 48, "DD-r²SCAN": 48, "HISS": 48, "r²SCAN": 48}, "Huang_Rhys_factor": {"HSE06": 16.0, "DD-r²SCAN": 17.0, "HISS": 18.0, "r²SCAN": 13.0}}], "electron_capture": {"reaction": "Al_Hf–Nb_Hf(-1) + e⁻ → Al_Hf–Nb_Hf(-2)", "centre": "repulsive", "energy_released_eV": {"HSE06": 1.07, "DD-r²SCAN": 1.58, "HISS": 1.4, "r²SCAN": 0.7}, "barrier_on_the_curves_eV": {"HSE06": 0.01, "HISS": 0.05, "r²SCAN": 0.0}, "Marcus's_barrier_eV": {"HSE06": 0.01, "DD-r²SCAN": 0.11, "HISS": 0.04, "r²SCAN": 0.0}, "emitted_light_eV": {"HSE06": 0.2, "DD-r²SCAN": 0.66, "HISS": 0.42}, "absorbed_light_that_frees_the_carrier_eV": {"HSE06": 1.97, "DD-r²SCAN": 2.53, "HISS": 2.4, "r²SCAN": 1.52}, "direct_multiphonon_cross_section_at_300_K_cm²": {"HSE06": 6.3e-18, "DD-r²SCAN": 5.9e-19, "HISS": 3.1e-18, "r²SCAN": 6.7e-18}, "its_range_among_the_hybrids_in_decades": 1.0, "in_HSE06": {"coupling_eV_per_u½Å": 0.012, "coupling_taken_at": "Al_Hf–Nb_Hf(-2)", "Sommerfeld_factor_at_300_K": 0.009, "coefficient_at_300_K_cm³_per_s": 5.9e-11, "cross_section_cm²": {"150 K": 1.6e-18, "450 K": 1.1e-17}, "its_activation_energy_near_300_K_eV": 0.04}}, "hole_capture": {"reaction": "Al_Hf–Nb_Hf(-2) + h⁺ → Al_Hf–Nb_Hf(-1)", "centre": "attractive", "energy_released_eV": {"HSE06": 4.65, "DD-r²SCAN": 5.0, "HISS": 5.17, "r²SCAN": 3.88}, "barrier_rests_on_an_extended_curve_in": "HSE06, DD-r²SCAN, HISS and r²SCAN", "barrier_on_the_curves_eV": {"HSE06": "over 2.5", "DD-r²SCAN": "over 2.5", "HISS": "over 2.5", "r²SCAN": "over 2.5"}, "Marcus's_barrier_eV": {"HSE06": "over 2.5", "DD-r²SCAN": "over 2.5", "HISS": "over 2.5", "r²SCAN": "over 2.5"}, "emitted_light_eV": {"HSE06": 3.75, "DD-r²SCAN": 4.05, "HISS": 4.18, "r²SCAN": 3.07}, "its_width_at_0_K_eV": {"HSE06": 0.55, "DD-r²SCAN": 0.56, "HISS": 0.57, "r²SCAN": 0.53}, "absorbed_light_that_frees_the_carrier_eV": {"HSE06": 5.52, "DD-r²SCAN": 5.92, "HISS": 6.15}, "doubts_on_the_cross_section": "In HSE06 the capture releases over three times its relaxation energy, where one vibration gives far too little, and other routes usually take over. An attractive centre often captures much faster through its hydrogen-like states.", "direct_multiphonon_cross_section_at_300_K_cm²": {"HSE06": "under 1e-24", "DD-r²SCAN": "under 1e-24", "HISS": "under 1e-24", "r²SCAN": "under 1e-24"}, "in_HSE06": {"coupling_eV_per_u½Å": 0.0067, "coupling_taken_at": "Al_Hf–Nb_Hf(-1)", "Sommerfeld_factor_at_300_K": 30.0}}, "agreement_between_methods": {"the_level_lies": {"in the gap's upper half": "HSE06, DD-r²SCAN, HISS and r²SCAN"}, "the_lower_barrier_on_the_curves_is": {"the electron's": "HSE06, DD-r²SCAN, HISS and r²SCAN"}, "the_electron's_capture_is": {"inverted": "HSE06, DD-r²SCAN and HISS", "not inverted": "r²SCAN"}, "the_hole's_capture_is": {"inverted": "HSE06, DD-r²SCAN, HISS and r²SCAN"}, "range_of_λ_among_the_hybrids_as_percent_of_its_mean": 11}, "atoms_in_HSE06": {"orbital_that_takes_the_carrier": "By Löwdin's projections at x = 0.5 and one k-point, which can make like atoms differ, it has 75% on Nb1 (mostly d), and 1% on the half of the atoms that is furthest from the defect.", "bonds_and_near_distances_that_change_most_Å_from_-1_to_-2": ["O5–Nb1 2.044 → 2.149", "O10–Al1 2.130 → 2.233", "O9–Nb1 2.127 → 2.214", "O9–Hf1 2.256 → 2.179", "O4–Nb1 2.044 → 2.116", "O6–Al1 2.059 → 1.994"], "columns": "atom | place at x = 0, in Å from the defect's middle | move to x = 1, in Å | moments at x = 0 and 1, in μB | Bader charges likewise", "nearest_atoms": ["Al1 | 1.37 0.17 -0.96 | 0.01 0.02 0.04 | 0.01 0.01 | 2.59 2.58", "Nb1 | -1.37 -0.17 0.96 | 0.04 0.02 -0.01 | 0.77 1.49 | 2.57 2.13", "O1 | 2.92 -0.84 -0.86 | 0.02 0.02 -0.01 | 0.00 0.00 | -1.46 -1.46", "O2 | 2.00 0.89 0.70 | 0.03 0.01 0.02 | 0.00 0.01 | -1.44 -1.45", "O3 | 2.29 1.64 -1.86 | 0.01 0.00 0.00 | 0.00 0.00 | -1.46 -1.46", "O4 | -2.13 -0.80 -0.83 | -0.04 -0.05 -0.04 | 0.01 0.03 | -1.32 -1.34", "O5 | -2.59 -1.62 1.74 | -0.03 -0.06 0.02 | 0.03 0.05 | -1.33 -1.35", "O6 | 0.24 -1.25 0.01 | 0.08 0.00 -0.05 | 0.03 0.04 | -1.43 -1.46", "O7 | -0.24 1.28 -0.29 | 0.06 0.04 -0.02 | 0.01 0.03 | -1.46 -1.47", "O8 | -3.10 0.94 0.72 | -0.03 0.01 -0.01 | 0.03 0.03 | -1.33 -1.35", "O9 | -0.78 1.30 2.38 | 0.03 0.06 0.07 | 0.02 0.05 | -1.39 -1.40", "O10 | 0.61 -1.05 -2.52 | 0.00 -0.03 -0.05 | 0.00 0.00 | -1.46 -1.45", "O11 | -0.29 -1.19 2.62 | 0.05 -0.03 0.02 | 0.01 0.03 | -1.39 -1.41", "Hf1 | -1.84 2.86 3.61 | 0.01 -0.01 0.00 | 0.00 0.01 | 2.77 2.77"]}, "curves_in_HSE06": {"columns": "x | Q in u½Å | the cell's energy in eV above its own minimum, of Al_Hf–Nb_Hf(-1) | of Al_Hf–Nb_Hf(-2). Brackets mark a point that the curve leaves out, as one charge's electrons are changing their state there or before it, and a dash one that wasn't obtained.", "points": ["-1.96 | -2.85 | 2.583 | –", "-1.45 | -2.10 | 1.404 | –", "-0.96 | -1.39 | 0.607 | (1.952)", "-0.47 | -0.69 | 0.144 | 1.246", "0.00 | 0.00 | 0.000 | 0.586", "0.25 | 0.36 | 0.040 | 0.330", "0.50 | 0.73 | 0.157 | 0.147", "0.75 | 1.09 | 0.350 | 0.037", "1.00 | 1.46 | 0.617 | 0.000", "1.49 | 2.17 | 1.343 | 0.139", "2.01 | 2.93 | 2.414 | 0.598", "2.55 | 3.72 | 3.814 | 1.397", "3.12 | 4.55 | (5.608) | 2.597"]}, "host_crystal": {"primitive_cell_Å": ["5.1136 0.0000 -0.0068", "0.0000 5.1816 0.0000", "-0.8647 0.0000 5.2237"], "supercell_matrix": [[-1, 2, -1], [1, 2, 1], [2, -1, -1]], "nearest_image_Å": 12.4, "means_over_directions_in_r²SCAN": {"optical_permittivity": 4.55, "static_permittivity": 17.6, "mean_longitudinal_optical_phonon_meV": 83}, "masses_of_one_band_and_valley_in_HSE06": {"electron": {"density_of_states": 1.6, "harmonic_mean": 1.3}, "hole": {"density_of_states": 3.1, "harmonic_mean": 2.7}}}, "notes_on_the_results": {"notes_with_values_in_HSE06_unless_they_name_another_method": ["This Al_Hf–Nb_Hf(-1) lies 0.06 eV above the lowest that was found at that charge. The level between the two charges' lowest states is at 4.71 eV from the valence band's edge.", "In the search for starts this pair at -2 lay above its separated parts at every Fermi level, so there it isn't bound, and would last only while they can't move."]}, "run_times": ["HSE06 relaxation and search for lower electronic states in our DFT code, 3 runs (144 atoms): 43 to 55 s each on one H100.", "HSE06 in our DFT code: both charges' relaxations, the points of both curves, and the searches for lower electronic states (144 atoms): 409 s on one H100.", "HSE06 relaxation of the perfect supercell, and band edges in the primitive cell, in our DFT code (144 atoms): 19 s on one H200.", "HSE06 electron–phonon couplings with the band edges in our DFT code (144 atoms): 227 s on one H100.", "DD-r²SCAN in our DFT code: both charges' relaxations, the points of both curves, and the searches for lower electronic states (144 atoms): 427 s on one H100.", "DD-r²SCAN relaxation of the perfect supercell, and band edges in the primitive cell, in our DFT code (144 atoms): 17 s on one H200.", "HISS in our DFT code: both charges' relaxations, the points of both curves, and the searches for lower electronic states (144 atoms): 449 s on one H100.", "HISS relaxation of the perfect supercell, and band edges in the primitive cell, in our DFT code (144 atoms): 49 s on one H200.", "r²SCAN in our DFT code: both charges' relaxations, the points of both curves, and the searches for lower electronic states (144 atoms): 2,165 s on 32 vCPUs (Intel Xeon 6975P-C).", "r²SCAN relaxation of the perfect supercell, and band edges in the primitive cell, in our DFT code (144 atoms): 20 s on 32 vCPUs (AMD EPYC)."]}